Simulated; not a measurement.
{"formula": "NaTlF4", "space_group": "P3_121", "property": "elastic stiffness", "method": {"name": "r²SCAN, from the stresses under strains of about 1% with the atoms relaxed, at 0 K", "program": "dft", "known_error": "In our tests of r²SCAN on semiconductors and insulators without moments, the bulk modulus was typically 6% from the measured one (167 crystals), and the shear modulus 4%, mostly too high (57)."}, "notes": ["The constants are the independent ones, in Voigt's notation, with x along a and y in the plane of a and b.", "The first three moduli are a polycrystal's, as Hill's means of Reuss's and Voigt's bounds, and they give the sound speeds and the Debye temperature. The hydrostatic bulk modulus is a single crystal's, in the limit of zero pressure. The minimum conductivity is Cahill's estimate of what vibrations alone would carry in the same solid fully disordered, at high temperature, and isn't the crystal's.", "An elastically stable crystal can still have unstable vibrations.", "The values leave out spin–orbit coupling.", "The remaining notes are on the crystal's structure and ground state.", "The gap of a halide in r²SCAN is typically 25 to 35% too narrow, by our tests."], "structure": {"cell": {"a": 7.622, "c": 9.476}, "sites": [["Na", "6c", 0.1703, 0.5023, 0.3227], ["Tl", "3a", 0.1733, 0, "1/3"], ["Tl", "3a", 0.66, 0, "1/3"], ["F", "6c", 0.0051, 0.155, 0.4148], ["F", "6c", 0.0208, 0.6902, 0.4207], ["F", "6c", 0.1466, 0.4822, 0.5732], ["F", "6c", 0.1845, 0.4881, 0.072]], "relaxed_in": "r²SCAN", "starting_structure": "a calculated one from the Materials Cloud three-dimensional crystals database, as copied in the data set Massive Atomic Diversity"}, "values": {"bulk_modulus_GPa": 66.1, "shear_modulus_GPa": 26.8, "young_modulus_GPa": 70.8, "poisson_ratio": 0.32, "elastically_stable": true, "elastic_constants_GPa": {"C11": 101, "C12": 45.5, "C13": 54.3, "C33": 84.7, "C44": 36.6, "C14": -11.2}, "density_g_per_cm3": 6.34, "hydrostatic_bulk_modulus_GPa": 66.1, "bulk_modulus_bounds_GPa": [66.1, 66.2], "shear_modulus_bounds_GPa": [24.4, 29.1], "universal_anisotropy_index": 0.96, "bulk_over_shear_modulus": 2.47, "young_moduli_along_x_y_z_GPa": [59.9, 59.9, 44.5], "linear_compressibilities_along_x_y_z_per_TPa": [4.65, 4.65, 5.84], "longitudinal_sound_speed_km_per_s": 4.01, "transverse_sound_speed_km_per_s": 2.05, "mean_sound_speed_km_per_s": 2.3, "debye_temperature_K": 290, "minimum_lattice_thermal_conductivity_W_per_m_K": 0.81}, "ground_state": {"method": "r²SCAN", "program": "dft", "energy_above_hull_meV_per_atom": 0, "magnetic_order": "none"}, "run_times": {"this_property": ["r²SCAN relaxation in a fixed cell for the elastic constants, 5 runs (36 atoms, 36 k-points, 4 steps): 22 to 37 s each on 16 vCPUs (AMD EPYC), summing to 2.5 min."]}}